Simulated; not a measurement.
{"formula": "CsMgCrCl6", "space_group": "P312", "property": "band gap", "method": {"name": "HSE06, without phonons or spin–orbit coupling", "program": "dft", "known_error": "In our tests on 44 magnetic insulators of 3d metals, HSE06 missed the measured gap, mostly an edge of absorption, by 0.7 eV on average, and was usually too wide."}, "notes": ["HSE06's band edges were sought on its k-mesh, at points where the ground state's bands lie at or near their edges, and where its own levels pointed to a narrower gap. So a place that symmetry doesn't fix is usually taken from those bands, and is only rough.", "Excitations within a partly filled d shell can absorb light far below this gap.", "Coordinates of k are in the reciprocal axes of the conventional cell.", "The remaining notes are on the crystal's structure and ground state.", "r²SCAN+U+rVV10 can choose the wrong magnetic order, or give one to a crystal that really has none."], "caution": "The crystal's structure or ground state is in some doubt; see the notes after the results.", "structure": {"cell": {"a": 6.27, "c": 7.805}, "sites": [["Cs", "1a", 0, 0, 0], ["Mg", "1d", "1/3", "2/3", 0.5], ["Cr", "1f", "2/3", "1/3", 0.5], ["Cl", "6l", 0.3721, 0.0153, 0.3246]], "relaxed_in": "r²SCAN+U+rVV10 (U = 1 eV on Cr)", "starting_structure": "a calculated one from the Alexandria database"}, "values": {"band_gap_eV": 4.18, "gap_type": "direct", "valence_top_at": "near k = (0.33, 0.33, 0.08)", "conduction_bottom_at": "near k = (0.33, 0.33, 0.08)", "least_direct_gap_eV": 4.18, "sizes_of_the_largest_moments_within_atomic_spheres_μB": {"Cr": 2.77}}, "ground_state": {"method": "r²SCAN+U+rVV10", "program": "dft", "energy_above_hull_meV_per_atom": 37, "band_gap_eV": 2.95, "magnetic_order": "ferromagnetic", "kind_of_order_is_decided_in_this_method": false}, "notes_on_the_results": {"notes": ["Both edges belong to the majority spin.", "The remaining notes are on the crystal's structure and ground state.", "The magnetic order is undecided, since the lowest states are too close to rank with confidence."]}, "run_times": {"this_property": ["HSE06 single point with band energies (9 atoms, 24 k-points, bands at 4 k-points, spin-polarised): 25 s on 16 vCPUs (AMD EPYC)."]}}